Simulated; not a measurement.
{"formula": "LiInNpBr6", "space_group": "P-31c", "property": "relaxed structure and formation energy", "method": {"name": "r²SCAN+rVV10", "program": "dft", "known_error": "On compounds of Pa to Cm in our tests, with or without rVV10, it missed over 50 measured formation enthalpies by 0.07 to 0.08 eV per atom and 147 volumes by 2.2% on average."}, "notes": ["A learned potential took the relaxation's first steps, and DFT finished it. No distortion of lower symmetry was looked for, except any that an order of spins or orbitals brings, so the crystal may be unstable against one.", "The values with spin–orbit coupling rest on a further run, with no atom moved and the spins started along c. All the others leave it out. With Pa to Cm we haven't tested the coupling's effect on the formation energy against measurement, and it can differ much between functionals and between programs.", "The hull is built from a list of measured and predicted phases of these elements, in the same method. Most of those were relaxed by a learned potential and then loosely by DFT, which in a few left the potential's cell as it was.", "In our tests the cohesive energies of Th to Cm missed by up to 1 eV per atom.", "The formation energy is relative to bcc Li, fcc In, α-Np and solid Br₂.", "Our list of phases has no other structure of this formula, so none was compared.", "A partly filled 5f shell has several states in r²SCAN, and a calculation can end in one that is up to 0.1 eV per atom above the lowest, with another gap and another ranking of the magnetic orders.", "The moments on neptunium are the spins alone, without the orbital moment, which opposes the spin and is usually as large or larger. The real moments on neptunium, and their order, may be quite different, or they may vanish.", "Neptunium has no stable isotope, so this crystal is radioactive.", "r²SCAN+rVV10 can choose the wrong magnetic order, or give one to a crystal that really has none."], "caution": "Some of these results are doubtful; see the notes after them.", "structure": {"cell": {"a": 7.07, "c": 13.732}, "sites": [["Li", "2c", "1/3", "2/3", 0.25], ["In", "2b", 0, 0, 0], ["Np", "2d", "2/3", "1/3", 0.25], ["Br", "12i", -0.0036, 0.3631, 0.6345]], "relaxed_in": "r²SCAN+rVV10", "before_relaxation": {"source": "a calculated one from the Alexandria database", "space_group": "P-31c", "cell": {"a": 7.175, "c": 14.371}, "sites": [["Li", "2c", "1/3", "2/3", 0.25], ["In", "2b", 0, 0, 0], ["Np", "2d", "2/3", "1/3", 0.25], ["Br", "12i", 0.0005, 0.3641, 0.6394]]}}, "values": {"formation_energy_eV_per_atom": -1.453, "energy_above_hull_meV_per_atom": 107, "cohesive_energy_eV_per_atom": 3.46, "band_gap_eV": 0.76, "gap_is_direct": false, "least_direct_gap_eV": 0.88, "density_g_per_cm3": 4.68, "volume_Å3_per_atom": 33.03, "magnetic_order": "antiferromagnetic", "kind_of_order_is_decided_in_this_method": false, "net_moment_μB_per_formula_unit": 0.0, "formation_energy_with_spin_orbit_eV_per_atom": -1.446, "band_gap_with_spin_orbit_eV": 0.72, "dimensions_of_bonding": 3, "is_polar": false, "nearest_neighbours_Å": {"Li–Br": 2.74, "Np–Br": 2.77, "In–Br": 3.17}, "neighbours": {"Li": "6 Br at 2.74 Å [LiBr₆ octahedron, angles 85 to 96°]", "In": "6 Br at 3.17 Å [InBr₆ octahedron]", "Np": "6 Br at 2.77 Å [NpBr₆ octahedron, angles 84 to 96°]", "Br": "1 Li at 2.74 Å, 1 Np at 2.77 Å and 1 In at 3.17 Å"}, "lowest_mixture_of_other_formulas": [{"formula": "NpBr3", "space_group": "P6_3/m", "share_of_atoms": 0.333, "formation_energy_eV_per_atom": -1.952, "structure_is_from": "the Materials Project"}, {"formula": "InBr3", "space_group": "C2/m", "share_of_atoms": 0.222, "formation_energy_eV_per_atom": -1.007, "structure_is_from": "the Materials Project"}, {"formula": "LiBr", "space_group": "Fm-3m", "share_of_atoms": 0.222, "formation_energy_eV_per_atom": -1.736, "structure_is_from": "the Materials Project"}, {"formula": "In2NpBr5", "space_group": "Pnma", "share_of_atoms": 0.222, "formation_energy_eV_per_atom": -1.352, "structure_is_from": "Alexandria"}], "energy_above_that_mixture_meV_per_atom": 107}, "notes_on_the_results": {"notes": ["Through its 6 Br, Li shares edges with 3 Np, and corners with 6 In. Through its 6 Br, In shares corners with 6 Li and 6 Np. Through its 6 Br, Np shares edges with 3 Li, and corners with 6 In.", "The magnetic order is undecided, since the lowest states are too close to rank with confidence. The spins lie 7.1 Å or more apart and hardly couple, so they would be paramagnetic at all but the lowest temperatures.", "The gap depends on the order: in r²SCAN+rVV10 and on the same k-points, another state, with a net moment of 3.0 μB per formula unit, has a gap that is 0.08 eV narrower.", "The band gap is indirect, from Γ to a point near k = (0.67, −0.33, 0.33). The least direct gap lies at Γ. r²SCAN puts the filled 5f levels of neptunium too high and the empty ones too low, so the real gap may be much wider than r²SCAN's, as it was by 1.5 to 2 eV in our tests of three dioxides. Here k is in the reciprocal axes of the conventional cell."]}, "run_times": {"relaxation_and_ground_state": ["The learned potential PET-OMat, first guess at the structure, which DFT may not use (18 atoms): 10 s on 4 vCPUs (AMD EPYC).", "r²SCAN+rVV10 single point, 8 runs (spin-polarised): from 30 s (18 atoms, 32 k-points, light settings) to 88 s (36 atoms, 16 k-points, light settings) on 16 vCPUs (Intel Xeon), summing to 7.5 min.", "r²SCAN+rVV10 relaxation, 3 runs (18 atoms, spin-polarised): from 81 s (75 k-points, 4 steps) to 5.0 min (32 k-points, 11 steps) on 16 vCPUs (Intel Xeon), summing to 9.9 min.", "r²SCAN+rVV10 single point with band energies, 4 runs (18 atoms, spin-polarised): from 83 s (32 k-points, bands at 8 k-points) to 2.4 min (75 k-points, bands at 21 k-points) on 16 vCPUs (Intel Xeon), summing to 7.8 min.", "r²SCAN+rVV10+SOC single point with band energies (18 atoms, 32 k-points, bands at 8 k-points): 3.7 min on 16 vCPUs (Intel Xeon).", "Together these used 7.7 vCPU-hours."]}}